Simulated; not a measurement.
{"formula": "KScGeSe3", "space_group": "P2_1/m", "property": "refractive index and optical absorption", "method": {"name": "r²SCAN+rVV10 by independent particles, moved to HSE06's gap, without excitons, local fields, phonons or spin–orbit coupling", "program": "dft", "known_error": "In our tests on 54 crystals with direct gaps over 1.2 eV, it missed the refractive index measured below the gap by 3% on average, while Abbe numbers were about a quarter too high, and absorption near the edge was often only half the measured."}, "notes": ["The onsets share the error of HSE06's gap. In our tests on 150 semiconductors to which it gave 1 to 4 eV, HSE06 missed the measured gap by 0.3 eV on average, and was up to about 1 eV too narrow in ionic ones.", "The remaining notes are on the crystal's structure and ground state.", "The gap in r²SCAN+rVV10 is typically 20 to 30% too narrow, by our tests."], "values": {"refractive_index_at_long_wavelengths": 2.78, "electronic_permittivity": 7.73, "refractive_index_at_589_nm": 3.52, "refractive_index_at_589_nm_by_polarisation": {"at 33° from a": 2.68, "at 53° from c": 3.01, "along b": 4.57}, "birefringence_at_long_wavelengths": 0.589, "birefringence_at_589_nm": 1.888, "abbe_number": null, "onset_of_direct_absorption_at_1_per_μm_eV": 1.66, "onset_above_band_gap_eV": 0.14, "onset_of_direct_absorption_at_10_per_μm_eV": 2.19, "direct_absorption_at_589_nm_per_μm": 6.1, "efficiency_of_an_ideal_solar_cell_0.5_μm_thick_by_direct_absorption_percent": 26.5}, "structure": {"cell": {"a": 8.377, "b": 3.883, "c": 10.527, "beta": 109.78}, "sites": [["K", "2e", 0.2244, 0.25, 0.2716], ["Sc", "2e", 0.6302, 0.25, 0.1545], ["Ge", "2e", 0.1294, 0.25, 0.5571], ["Se", "2e", 0.123, 0.25, 0.7868], ["Se", "2e", 0.6047, 0.25, 0.8955], ["Se", "2e", 0.6579, 0.25, 0.4228]], "relaxed_in": "r²SCAN+rVV10", "starting_structure": "a calculated one from the Open Quantum Materials Database"}, "ground_state": {"method": "r²SCAN+rVV10", "program": "dft", "energy_above_hull_meV_per_atom": 3, "magnetic_order": "none"}, "notes_on_the_results": {"notes": ["Every transition is moved up by 0.32 eV, which makes the least direct gap 1.60 eV, as in HSE06. The band gap in HSE06 is 1.53 eV, and without phonons nothing is absorbed between the two.", "The transition across r²SCAN+rVV10's least direct gap, at Γ, is weak: its Kane energy 2|p|²/m is 0.50 eV, as a mean over polarisations. The first transition at that point whose mean Kane energy is 1 eV or more lies 0.82 eV higher.", "Some polarisation reaches 1 per μm at 1.61 eV, and at 2.26 eV all of them do, a spread of 0.66 eV. The first polarisation lies at 31° from a and the last at 14° from c, 87° apart.", "Up to 9 eV, the mean ε₂, smoothed by 0.1 eV, has peaks of 6.8 at 2.4 eV, 8.3 at 3.4 eV and 9.2 at 5.4 eV.", "Light of 589 nm lies above the direct gap, so the index there is the real part of a complex one, which we haven't tested and which can change fast with the wavelength. The mean index doesn't rise from 656 nm to 486, where it is 3.31 and 2.96, so it has no Abbe number.", "Sunlight (AM1.5G) offers 28.1 mA/cm² above the band gap of 1.53 eV, of which a film 500 nm thick on a mirror, with no reflection at its front, absorbs 23.5 by direct transitions. With only the radiative loss of a perfect absorber with that gap, a film's efficiency would be 26.5%."]}, "run_times": {"this_property": ["HSE06 single point with band energies (12 atoms, 48 k-points, bands at 4 k-points): 30 s on 16 vCPUs (AMD EPYC).", "r²SCAN+rVV10 single point with independent-particle optics (12 atoms, 60 k-points, 30-point k-mesh for the optics, 150 bands, k·p interpolation between the k-points): 3.0 min on 4 vCPUs (Intel Xeon).", "r²SCAN+rVV10 single point with independent-particle optics (12 atoms, 60 k-points, 1 k-point for the optics, 29 empty bands): 60 s on 4 vCPUs (Intel Xeon).", "Together these used 24 vCPU-minutes."]}}